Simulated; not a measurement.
{"formula": "KPbFeOF6", "space_group": "P2_1/m", "property": "magnetic ground state among collinear orders", "method": {"name": "r²SCAN+U (U = 2.5 eV on Fe)", "program": "dft", "known_error": "On oxides and halides with a U in our tests, it told rightly whether a magnet has a net moment or is an antiferromagnet in 158 of 184, missed measured ordered moments by 0.3 μB on average, and gave an order to 10 of 11 that really have none. Its competing phases and elements may have used any of our builds. Put on one zero, their energies agreed within 0.13 meV per atom in nine of ten, but about one magnetic run in fifty ended in another state."}, "notes": ["The moments are spins alone, and a site's is that within a sphere whose radius is about 0.4 of its atom's shortest bond.", "A label such as Fe2 counts that element's sites, in the structure's order.", "The values with spin–orbit coupling rest on a further run, with no atom moved and the spins started along c. All the others leave it out.", "In our tests on five chlorides and bromides, the gap in r²SCAN with a U was up to 1.5 eV too narrow. We have tested no fluoride, whose gap may be several eV too narrow."], "caution": "Some of these results are doubtful; see the notes after them.", "values": {"magnetic_order": "antiferromagnetic", "kind_of_order_is_decided_in_this_method": false, "net_moment_μB_per_formula_unit": 0.0, "site_moments_μB": {"Fe2": [4.03, -4.03], "Fe1": [4.03, -4.03], "O2": [0.57, -0.57], "O1": [0.57, -0.57], "F6": [0.08, -0.08], "F7": [0.08, -0.08], "F5": [0.08, -0.08], "F8": [0.08, -0.08], "F4": [0.07, -0.07], "F2": [0.07, -0.07], "F1": [0.12, -0.12], "F3": [0.12, -0.12]}, "with_spin_orbit": {"sizes_of_spin_moments_μB": {"Fe": 4.03, "O": 0.57}}, "without_it_on_the_same_k_points": {"sizes_of_spin_moments_μB": {"Fe": 4.03, "O": 0.56}}, "list_of_orders_from_another_structure_or_filling": [{"order": "the ground state's order (spins opposed in none of the Fe–Fe pairs at 5.73 Å, half at 5.75 Å and all at 6.62 Å)", "energy_meV_per_magnetic_atom": -2.5}, {"order": "spins opposed in all of the Fe–Fe pairs at 5.73 Å, half at 5.75 Å and none at 6.62 Å", "energy_meV_per_magnetic_atom": -2.3}, {"order": "spins opposed in none of the Fe–Fe pairs at 5.73 Å, none at 5.75 Å and all at 6.62 Å", "energy_meV_per_magnetic_atom": -1.9}, {"order": "spins opposed in none of the Fe–Fe pairs at 5.73 Å, half at 5.75 Å and none at 6.62 Å", "energy_meV_per_magnetic_atom": -1.7}, {"order": "parallel spins", "energy_meV_per_magnetic_atom": 0}]}, "structure": {"cell": {"a": 10.727, "b": 6.029, "c": 10.748, "beta": 111.66}, "sites": [["K", "2e", 0.1249, 0.25, 0.1243], ["K", "2e", 0.6251, 0.25, 0.6256], ["Pb", "2e", 0.2343, 0.25, 0.5145], ["Pb", "2e", 0.7334, 0.25, 0.0161], ["Fe", "2e", 0.4841, 0.25, 0.2659], ["Fe", "2e", 0.9842, 0.25, 0.7672], ["O", "2e", 0.8417, 0.25, 0.4097], ["O", "2e", 0.909, 0.25, 0.3414], ["F", "2e", 0.0899, 0.25, 0.6613], ["F", "2e", 0.371, 0.25, 0.3779], ["F", "2e", 0.5906, 0.25, 0.161], ["F", "2e", 0.8718, 0.25, 0.8799], ["F", "4f", 0.091, 0.0228, 0.8896], ["F", "4f", 0.1389, 0.5218, 0.3379], ["F", "4f", 0.3623, 0.0219, 0.1593], ["F", "4f", 0.411, 0.5205, 0.6119]], "relaxed_in": "r²SCAN+U (U = 2.5 eV on Fe)", "starting_structure": "a calculated one from the Alexandria database"}, "ground_state": {"method": "r²SCAN+U", "program": "dft", "energy_above_hull_meV_per_atom": 0}, "notes_on_the_results": {"notes": ["By their coarse meshes of k-points, the list's energies can be several meV off.", "The runs in the list of orders had another structure, spin state or filling of the orbitals than the ground state, so their energies don't measure the coupling of its spins.", "The crystal's relaxation began in space group P-1 with 20 atoms in the primitive cell, and didn't keep that symmetry.", "The crystal holds O₂ or O₃ units that are hardly reduced. They gain from oxygen's fitted energy without having reacted, so it looks more stable than it is.", "The magnetic order is undecided, since the lowest states are too close to rank with confidence. One of them has a net moment of 1.0 μB per formula unit, and the values are for another. Spins are opposed in all of the Fe2–Fe2 pairs at 5.74 Å and in none of the Fe1–Fe2 pairs at 5.76 Å. The spins form alternating (001) layers, 5.0 Å apart.", "This is the lowest state found from 61 collinear starts. The list's distances and energies, per Fe, are from rougher runs with fewer k-points, on the structure to which parallel spins first relaxed. With the two compared states relaxed and with the full k-points, this state lies 4.7 meV per Fe below parallel spins. In the rougher runs, an opposed order at −2.5 meV per Fe has a gap in r²SCAN+U that is 0.30 eV wider than parallel spins'. Spins are opposed in some of the contacts between its O₂ radicals and their nearest Fe atoms, at 3.57 Å. In the list, an opposed order is told only by its metal spins, though those on O were started in several directions, which changes the energy too. The list leaves out further states, from −1.6 up.", "Parallel spins end 243 meV per Fe lower from a later start than from their first one, which may come from another structure, other moments or another filling of the orbitals."]}}